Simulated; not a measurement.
{"formula": "Sr6Y2Al4O15", "space_group": "C2", "property": "point defect", "of": {"defect": "La on Sr's site", "site": ["Sr", "2b", 0, 0.9351, 0.5]}, "method": {"name": "r²SCAN supercell at one k-point, searched from several starting structures in PBEsol, corrected for its size, and set against HSE06's band edges", "program": "VASP 6.6.1, with our DFT code for the band edges and the permittivity, and pydefect 0.10.1 for the correction", "known_error": "Twenty donors' levels were 0.15 eV from measured ones on average, but the seven deeper than 0.1 eV were 0.4 off and the worst 1.4; formation energies were 0.5 eV off for Schottky and Frenkel pairs, nearly all in halides, and a like calculation of neutral oxygen vacancies was 0.8 eV off."}, "notes": ["Where La has a partly filled d or f shell, its levels are less sure, since r²SCAN misplaces such a shell.", "The remaining notes are on the crystal's structure and ground state.", "The gap in r²SCAN is typically 20 to 30% too narrow, by our tests."], "caution": "Some of these results are doubtful; see the notes after them.", "values": {"host_band_gap_eV": 5.72, "stable_charges": [1, 0], "further_charges_may_be_stable": true, "transition_levels": [{"charges": "+1/0", "above_valence_band_eV": null, "below_conduction_band_eV": null}], "formation_energy_with_fermi_level_at_valence_band_top_eV": {"+1": -4.21, "0": null, "-1": 7.04}, "formation_energy_with_fermi_level_in_mid_gap_eV": -1.35, "growth_for_these_energies": {"favours_the_defect": "most", "chemical_potentials_from_elements_at_0_K_eV": {"La": -0.99, "Sr": -0.43}, "in_equilibrium_with": ["solid SrY₂O₄ from the Materials Project", "solid LaAl₂ from the Materials Project", "solid LaAlO₃ from the Materials Project", "solid SrLaAlO₄ from the Materials Project"]}, "unpaired_electrons": {"+1": 0, "0": 1}}, "structure": {"cell": {"a": 17.58, "b": 5.733, "c": 7.697, "beta": 90.75}, "sites": [["Sr", "2a", 0, 0, 0], ["Sr", "2b", 0, 0.9351, 0.5], ["Sr", "4c", 0.1591, 0.5644, 0.9671], ["Sr", "4c", 0.1733, 0.5451, 0.5042], ["Y", "4c", 0.157, 0.0404, 0.2463], ["Al", "4c", 0.0131, 0.5004, 0.2267], ["Al", "4c", 0.1907, 0.0521, 0.7561], ["O", "2a", 0, 0.5037, 0], ["O", "4c", 0.0432, 0.2159, 0.272], ["O", "4c", 0.0706, 0.6136, 0.6918], ["O", "4c", 0.0883, 0.7039, 0.2589], ["O", "4c", 0.1371, 0.0324, 0.9481], ["O", "4c", 0.1592, 0.0398, 0.5372], ["O", "4c", 0.2399, 0.3199, 0.7667], ["O", "4c", 0.2393, 0.3293, 0.2269]], "relaxed_in": "r²SCAN", "starting_structure": "a calculated one from the Materials Project"}, "ground_state": {"method": "r²SCAN", "program": "our DFT code", "energy_above_hull_meV_per_atom": 0, "magnetic_order": "none"}, "notes_on_the_results": {"notes": ["Charges from +1 to −1 were calculated, in a supercell of 81 atoms whose images lie 9.6 Å apart. There, at one k-point, VASP relaxed twelve defect structures with PBEsol, and then, with r²SCAN, the best at each charge that the defect held. A relaxation stops, often at its first step in the second functional, once it is predicted to gain under 4 meV more in the first or 8 meV in the second, and that gain is counted. One that runs out of steps may have up to 50 meV left. The size correction (after Kumagai and Oba) uses a static permittivity of 12 to 21 by axis. Of three sites it is on the one that is lowest at a charge of +1, by 0.36 and 0.40 eV in PBEsol. Its other charges were started only there, and on another site its levels may differ. Of the four sites that Sr has, only three were calculated.", "Aligned by the mean electrostatic potential, HSE06's valence-band top lies 0.77 eV below r²SCAN's, and its conduction-band bottom 0.14 eV above r²SCAN's, whose gap is 4.82 eV with the supercell's settings. Unless it is said below, a deep level stays put while those edges move, so its depth changes by that edge's shift.", "It isn't known whether the defect can turn negative.", "At a charge of +1, it has 8 O at 2.44 to 2.78 Å, where Sr had 8 O at 2.51 to 2.87 Å. At a charge of 0 the defect has the localised electron. 98% of its orbital is on one La. The La's 8 bonds to O, of 2.44 to 2.78 Å, lengthen by between 0.03 and 0.26 Å.", "At a charge of −1 it or the atoms near it can rearrange, but the best such structure that was found misses being stable by 0.51 eV where it comes nearest: it has 8 O at 2.39 to 2.97 Å, where Sr had 8 O at 2.51 to 2.87 Å.", "The following capture's numbers are only for information, and aren't settled, since the energy of one of its two charges isn't. At a charge of 0 the defect can capture a hole from the valence-band top, which frees 5.01 eV. The atoms then move, by 3.2 amu^½ Å in mass-weighted distance, and give 1.29 eV to phonons, so the emission peaks at 3.72 eV. Of that relaxation, 0.45 eV is the correction for the cell's size, mostly for the ions' polarisation beyond it. The motion and its forces are only those within the cell. By the forces that set off that motion, the phonons' mean energy is 52 meV, and so the Huang–Rhys factor is 25. That makes the band 0.61 eV wide at half its height in the cold, and 0.70 eV at 300 K. The two states' parabolas cross 2.7 eV up, which is the classical barrier to capture without light. Any error in HSE06's gap passes into these energies.", "At a charge of 0 the electron settles on La, whose empty 4f levels r²SCAN puts too low, so that charge's energy and levels aren't settled.", "These numbers aren't settled, and are only for information. With the Fermi level at the valence-band top, the formation energy came out at 0.80 eV at a charge of 0. A localised carrier's energy is from an orbital of the distorted cell without it, and moves with its band edge from r²SCAN to HSE06. Counted from the valence-band top, the runs put the level (+1/0) at 5.01 eV.", "O₂ is taken as no richer than at 1000 K and 1 bar, and all else is at 0 K. With the Fermi level less than 4.21 eV above the valence-band top its energy is below zero, so it would form until it had pushed the Fermi level back.", "Only the nearest neighbours are listed, so longer bonds may be left out. HSE06 often makes so wide a gap too narrow, by a few tenths of an eV or, in the widest, by over 2 eV, so levels may lie further from one edge or both than is given, and one just inside the true gap may be missed. The edges' error also passes into the formation energies of charged states, and of those with a shallow or localised carrier."]}, "run_times": {"this_property": ["Our DFT code, r²SCAN single point (27 atoms, 24 k-points): 18 s on 4 vCPUs (Intel Xeon).", "Our DFT code, HSE06 single point with band energies (27 atoms, 15 k-points, bands at 3 k-points): 6.9 min on 16 vCPUs (Intel Xeon).", "Our DFT code, r²SCAN single point with band energies (27 atoms, 50 k-points, bands at 4 k-points): 35 s on 16 vCPUs (Intel Xeon).", "Our DFT code, r²SCAN DFPT Γ-point phonons, permittivity and Born charges with their ground state (27 atoms, 24 k-points, 48-point k-mesh for the field's response in a reduced basis): 33 min on 16 vCPUs (Intel Xeon).", "pydefect, finite-size charge corrections, 19 runs: 2 to 5 s each on 4 vCPUs (AMD EPYC), summing to 51 s.", "Its runs, timed or not, include those on the perfect crystal, and any on an element, but not those behind its hull of competing phases."]}}